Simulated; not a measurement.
{"formula": "MnAl2Te4", "space_group": "P-42m", "property": "orbital make-up of the electronic states", "method": {"name": "r²SCAN+rVV10, with Löwdin's projections of the states", "program": "our DFT code", "known_error": "In our tests on 61 crystals, our DFT code and VASP agreed within 0.05 eV on a centre and 1 point on a share nine times in ten, but another choice of orbitals often changes a share by 10 to 60% of itself, and typically moves a centre by 0.1 eV, or by 0.3 for an early metal's d and 0.7 for a metal's p."}, "notes": ["Our DFT code projects the states on free atoms' orbitals, made orthogonal by Löwdin's method, and our own script averages over energy, so counts and shares are approximate.", "A shell's centre is the mean energy of the middle 80% of its filled states, over all its element's atoms, and its marks are the means around their 10% and 90% points. Its count includes its share of the bonds, so a formally empty shell has one too.", "Energies are from the valence-band top, and states are counted down to −12 eV, or −17 for Al 3p, Te 5s and Te 5p. A shell may have gaps between its marks, so its centre is a mean and needn't be a level. Weight in a distant band can pull a mark far out, and the centre too.", "The shares of the highest filled and the lowest empty state are means over any states that are degenerate with them. Those within 0.3 eV can differ, since a flatter band nearby can outweigh that state.", "The rest of the states lies in shells that aren't named, such as most elements' outer s, or in no orbital, as between the atoms. Most metals' empty p shells aren't projected on, so their neighbours' counts and shares take in part of that weight.", "These states are calculated without spin–orbit coupling, which would split Te 5p.", "The remaining notes are on the crystal's structure and ground state.", "Without a U, the gap in r²SCAN+rVV10 of a compound with moments on an open d shell can be several times too narrow.", "r²SCAN+rVV10 can choose the wrong magnetic order, or give one to a crystal that really has none."], "caution": "The crystal's structure or ground state is in some doubt; see the notes after the results.", "values": {"filled_shells": {"Mn 3d": {"electrons_per_atom": 5.4, "centre_eV": -3.23, "lower_mark_eV": -4.0, "upper_mark_eV": -1.5}, "Al 3p": {"electrons_per_atom": 1.8, "centre_eV": null, "lower_mark_eV": null, "upper_mark_eV": -1.8}, "Te 5s": {"electrons_per_atom": 1.7, "centre_eV": -11.12, "lower_mark_eV": -11.8, "upper_mark_eV": -7.5}, "Te 5p": {"electrons_per_atom": 4.5, "centre_eV": -2.49, "lower_mark_eV": -4.9, "upper_mark_eV": -0.8}}, "shares_within_0.3_eV_of_the_valence_band_top_percent": {"Te 5p": 85, "Mn 3d": 8, "Al 3p": 3, "Te 5s": 1, "the rest": 3}, "shares_within_0.3_eV_of_the_conduction_band_bottom_percent": {"Mn 3d": 44, "Te 5p": 17, "Al 3p": 7, "Te 5s": 1, "the rest": 31}, "shares_of_the_highest_filled_state_percent": {"Te 5p": 86, "Mn 3d": 8, "Al 3p": 2, "Te 5s": 1, "the rest": 3}, "shares_of_the_lowest_empty_state_percent": {"Mn 3d": 36, "Te 5p": 24, "Al 3p": 1, "the rest": 39}}, "structure": {"cell": {"a": 5.929, "c": 6.23}, "sites": [["Mn", "1a", 0, 0, 0], ["Al", "2f", 0.5, 0, 0.5], ["Te", "4n", 0.2685, 0.2685, 0.2437]], "relaxed_in": "r²SCAN+rVV10", "starting_structure": "a calculated one from the Alexandria database"}, "ground_state": {"method": "r²SCAN+rVV10", "program": "our DFT code", "energy_above_hull_meV_per_atom": 10, "magnetic_order": "antiferromagnetic"}, "notes_on_the_results": {"notes": ["Part of Al 3p lies far down, among the s bands, which pull its lower mark down to −11.2 eV, and can pull its centre too, which comes out at −4.94 eV, so neither is given as a value.", "The remaining notes are on the crystal's structure and ground state.", "The crystal lies 10 meV per atom above another structure of this formula, one built by analogy with a form of MnIn₂Te₄, in space group I-4."]}, "run_times": {"this_property": ["Our DFT code, r²SCAN+rVV10 single point with density of states (14 atoms, 36 k-points, 441-point k-mesh for the density of states, spin-polarised): 45 s on 16 vCPUs (AMD EPYC)."]}}